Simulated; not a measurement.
{"formula": "BaIrO3", "space_group": "Pm-3m", "property": "sound speeds, the Debye temperature, and rough estimates of the thermal conductivity", "method": {"name": "Christoffel's equation for sound, starting from the crystal as relaxed in r²SCAN", "program": "VASP 6.6.1", "run_in": "r²SCAN", "by_quantity": ["Debye temperature, longitudinal speed of sound, transverse speed of sound: r²SCAN, from the elastic constants"], "in_general": "The elastic constants, from strained cells in the ground state's own method, give the speeds and the Debye temperature. Cahill's model gives the conductivity of a glass, and Slack's formula a rough one for the crystal, with no scattering calculated and the anharmonicity guessed from Poisson's ratio. In our test on 51 measured crystals, with r²SCAN's elastic constants, Slack's was typically off by a factor of 2.6, either way. The ground state's own program gives the stresses. Our own scripts fit the elastic constants to them, and apply the published formulas.", "caveats": ["The ground state's runs didn't search the filling of the open d or f shell, so a state of lower energy, perhaps with a gap, may have been missed."]}, "structure": {"cell": {"a": 4.027}, "sites": [["Ba", "1a", 0, 0, 0], ["Ir", "1b", 0.5, 0.5, 0.5], ["O", "3c", 0, 0.5, 0.5]], "relaxed_in": "r²SCAN", "starting_structure": "a calculated one from the Materials Project"}, "values": {"longitudinal_sound_speed_of_a_polycrystal_in_km/s": 5.38, "shear_sound_speed_of_a_polycrystal_in_km/s": 2.79, "Debye_mean_of_the_sound_speeds_in_km/s": 3.12, "highest_sound_speed_in_any_direction_in_km/s": 5.48, "lowest_sound_speed_in_any_direction_in_km/s": 2.58, "acoustic_impedance_of_a_polycrystal_in_MRayl": 51.6, "Debye_temperature_from_the_elastic_constants_in_K": 394, "least_lattice_thermal_conductivity_at_300_K_by_Cahill's_model_in_W/(m_K)": 0.97, "lattice_thermal_conductivity_at_300_K_by_Slack's_formula_in_W/(m_K)": null}, "notes_on_the_results": {"notes": ["Sound, from the elastic constants by VASP's r²SCAN: in a polycrystal 5.38 km/s lengthwise and 2.79 in shear, from a bulk modulus of 178 GPa, a shear modulus of 74.5 GPa and a density of 9.60 g/cm³. Its acoustic impedance is 51.6 MRayl.", "The three waves' speeds in km/s are 5.24, 2.93 and 2.93 along a. Over all directions they range from 2.58 to 5.48.", "Debye temperature: 394 K, from a mean speed of 3.12 km/s, which is over the single crystal's directions and weights the slowest waves most.", "Cahill's model gives 0.97 W/(m K) at 300 K for the conductivity that its lattice would have as a glass, which is roughly the least that it could have.", "In r²SCAN it is a metal, whose electrons carry and scatter heat, so Slack's estimate is left out."]}, "run_times": {"this_calculation": ["The learned potential PET-OMat, finite-difference Hessian to precondition DFT's relaxation, 6 runs (10 atoms): 1 to 2 s each on 4 vCPUs (Intel Xeon), summing to 7 s.", "VASP, r²SCAN relaxation in a fixed cell for the elastic constants, 5 runs (10 atoms, 1,372 k-points, spin-polarised, 1 step): 7.1 to 15 min each on 32 vCPUs, summing to 59 min.", "VASP, r²SCAN relaxation in a fixed cell for the elastic constants (10 atoms, 1,372 k-points, spin-polarised, 1 step): 8.6 min on 16 vCPUs (AMD EPYC).", "Together these used 34 vCPU-hours."]}}